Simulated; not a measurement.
{"formula": "Ta6Zn7", "space_group": "R-3m", "property": "vacancy", "of": {"defect": "Zn vacancy", "site": ["Zn", "3a", 0, 0, 0], "charge": 0}, "method": {"name": "r²SCAN supercell, relaxed in a fixed cell", "program": "dft", "known_error": "In 25 pure metals the vacancy's energy was 0.3 eV from the measured one on average and up to 1.1 eV off; no alloy or metallic compound was checked, and of magnetic compounds only two oxides, whose O vacancies were 0.3 and 0.9 eV too high."}, "notes": ["It is in a supercell of 52 atoms that repeats every 10.0 Å.", "In the compound the chemical potential of Zn is at most its element's, and wherever it is lower, the vacancy costs less by as much.", "An element's sites are numbered in the order in which the structure lists them.", "The values leave out spin–orbit coupling."], "structure": {"cell": {"a": 5.016, "c": 27.309}, "sites": [["Ta", "6c", 0, 0, 0.1648], ["Ta", "6c", 0, 0, 0.3506], ["Ta", "6c", 0, 0, 0.4544], ["Zn", "3a", 0, 0, 0], ["Zn", "18h", 0.1641, 0.8359, 0.7419]], "relaxed_in": "r²SCAN", "starting_structure": "a calculated one from the Materials Project"}, "values": {"formation_energy_with_its_atom_put_in_its_element_eV": 2.23, "the_same_with_no_atom_moved_eV": 2.49, "element_as": "hcp Zn (space group P6_3/mmc)", "change_of_net_moment_muB": 0.0}, "ground_state": {"method": "r²SCAN", "program": "dft", "energy_above_hull_meV_per_atom": 0, "magnetic_order": "none"}, "notes_on_the_results": {"notes": ["Of the sites that DFT relaxed, the cheapest is Zn1.", "Relaxing moves the nearest atoms: 6 Zn by 0.12 Å inwards; 6 Ta by 0.03 Å outwards.", "A learned potential (PET-OMat) gave DFT its first guesses, and found no other low minimum by pushing the atoms around this vacancy. Also relaxed: Zn2, 0.31 eV higher (its largest move is Zn's 0.15 Å). That comparison is only on the relaxation's coarser k-points."]}, "run_times": {"this_property": ["The learned potential PET-OMat, relaxations of a supercell with a vacancy (51 atoms, 2 defect positions): 22 s on 16 vCPUs (Intel Xeon).", "r²SCAN relaxation in a fixed cell, 3 runs (25 k-points, 5 steps): from 16 s to 40 s (both of those: 51 atoms) on 16 vCPUs (AMD EPYC), summing to 72 s.", "r²SCAN single point, 8 runs: from 10 s (51 atoms, 25 k-points) to 68 s (51 atoms, 25 k-points, spin-polarised) on 16 vCPUs (AMD EPYC), summing to 4.0 min.", "r²SCAN single point (13 atoms, 100 k-points): 7 s on 4 vCPUs (AMD EPYC).", "Together these used 90 vCPU-minutes.", "Its runs, timed or not, include those on the perfect crystal, but not any shared ones behind its element's energy."]}}